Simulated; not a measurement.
{"formula": "CsNbS4", "space_group": "C2/c", "property": "Bader charges", "method": {"name": "r²SCAN+rVV10, with Bader's analysis of the density", "program": "our DFT code", "known_error": "In our tests on over 100 crystals, our DFT code's and VASP's mean charges of an element differed by 0.01 e in the median, and by about 0.3 e at most, in perchlorates, where our DFT code's match a calculation with all the electrons."}, "notes": ["Sites are numbered by element in the order of the structure's list, and are given only where an element's atoms differ by 0.05 e or more.", "A Bader charge is not an oxidation state: in a salt it's usually smaller, and in an alloy it also counts how the atoms share the space.", "Our own script averages the atoms' charges, and gives any maximum of the density on a bond between two like atoms of a non-metal or metalloid to those atoms.", "The remaining notes are on the crystal's structure and ground state.", "The gap in r²SCAN+rVV10 is typically 20 to 30% too narrow, by our tests."], "values": {"mean_charges_e": {"Cs": 0.84, "Nb": 1.99, "S": -0.71}, "charges_of_unlike_sites_e": {"S1": -0.46, "S2": -0.96}, "mean_basin_volumes_Å3": {"Cs": 38.3, "Nb": 12.7, "S": 31.6}}, "structure": {"cell": {"a": 8.286, "b": 14.267, "c": 6.572, "beta": 89.56}, "sites": [["Cs", "4e", 0, 0.1325, 0.25], ["Nb", "4e", 0, 0.5542, 0.25], ["S", "8f", 0.0853, 0.2943, 0.8634], ["S", "8f", 0.1971, 0.4928, 0.0276]], "relaxed_in": "r²SCAN+rVV10", "starting_structure": "a calculated one from the Alexandria database"}, "ground_state": {"method": "r²SCAN+rVV10", "program": "our DFT code", "energy_above_hull_meV_per_atom": 71, "magnetic_order": "none"}, "notes_on_the_results": {"notes": ["The basins leave out 9% of the cell, where the density is under 0.001 electrons per bohr³."]}, "run_times": {"this_property": ["Our DFT code, r²SCAN+rVV10 single point with Bader charges (12 atoms, 96 k-points): 17 s on 16 vCPUs (Intel Xeon)."]}}